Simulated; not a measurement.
{"formula": "ZrIrCu", "space_group": "Cmcm", "property": "electric field gradients and quadrupole couplings", "method": {"name": "r²SCAN", "program": "dft", "known_error": "These runs use's own PAW data, which differ from the ground state's."}, "notes": ["The gradients are for atoms at rest. Vzz is the tensor's principal value of largest size. A coupling is the size of eQVzz/h, for the isotope's tabulated quadrupole moment Q (Stone, IAEA, INDC(NDS)-0833, 2021).", "Spin–orbit coupling is left out, which can move the gradients at and beside Ir. In our tests it moved some heavy elements' by next to nothing, and Bi's in Bi₂Se₃ by over half."], "caution": "Some of these results are doubtful; see the notes after them.", "structure": {"cell": {"a": 4.193, "b": 9.189, "c": 5.092}, "sites": [["Zr", "4c", 0, 0.2885, 0.25], ["Ir", "4c", 0, 0.5993, 0.25], ["Cu", "4a", 0, 0, 0]], "relaxed_in": "r²SCAN", "starting_structure": "a calculated one from the Alexandria database"}, "values": {"sites": {"Zr": {"Vzz_1e21_V_per_m2": 5.84, "asymmetry": 0.22, "isotope": "91Zr", "quadrupole_coupling_size_MHz": 24.9, "highest_NQR_line_MHz": 7.39}, "Ir": {"Vzz_1e21_V_per_m2": -9.73, "asymmetry": 0.08, "Vzz_axis": "along a", "isotope": "191Ir", "quadrupole_coupling_size_MHz": 192, "highest_NQR_line_MHz": 96.1}, "Cu": {"Vzz_1e21_V_per_m2": 4.6, "asymmetry": 0.11, "isotope": "63Cu", "quadrupole_coupling_size_MHz": 24.5, "highest_NQR_line_MHz": 12.3}}}, "ground_state": {"method": "r²SCAN", "program": "dft", "energy_above_hull_meV_per_atom": 0, "magnetic_order": "none"}, "notes_on_the_results": {"notes": ["By Löwdin's projections in the DFT code, Ir's d orbitals hold 8.14 electrons, and dxy + dx²−y² − (dxz + dyz)/2 − dz² is +0.01, with z along the axis of Vzz. These counts move charge from anions to cations, so they compare only between sites with like neighbours, and to about 0.03 electron. A positive imbalance makes Vzz more positive, but uneven p orbitals, which aren't counted, often outweigh it.", "The gradient at Ir is less sure than the known error says.", "At Zr and Cu, a coarser mesh of k-points may change the gradient by up to a quarter, or by 0.04 × 10²¹ V/m² where it is small."]}, "run_times": {"this_property": ["r²SCAN single point with electric field gradients (6 atoms, 3,840 k-points): 84 s on 4 vCPUs (Intel Xeon).", "r²SCAN single point with electric field gradients on a coarser k-mesh as a check (6 atoms, 1,920 k-points): 31 s on 4 vCPUs (Intel Xeon).", "r²SCAN single point (6 atoms, 960 k-points): 31 s on 4 vCPUs (AMD EPYC).", "Together these used 9.7 vCPU-minutes."]}}